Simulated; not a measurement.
{"property": "capture of carriers at a defect's level", "host": "4H-SiC", "formula": "SiC", "space_group": "P6_3mc", "defect": "an interstitial N", "symbol": "N_i", "level": "(+2/+1)", "series": ["Capture at the levels of N_i in 4H-SiC", "Capture at the (+2/+1) level of N_i in 4H-SiC, alone and with a neighbouring defect", "Capture at the (+2/+1) level of interstitials in 4H-SiC", "Capture at the (+2/+1) level of interstitial N, in several hosts"], "method": "Every value is calculated by DFT, and not measured, in our plane-wave PAW DFT code. Each is under its method's name: the screened hybrid HSE06; DD-r²SCAN, which is r²SCAN with a share of 1/ε∞ = 0.151 of unscreened exact exchange; the middle-range hybrid HISS; or plain r²SCAN, whose gap is too narrow. The cell has 160 sites, on r²SCAN's lattice, with a shifted 2×2×2 k-mesh and smooth cutoffs centred on 480 eV (HSE06 and HISS) and 510 eV (DD-r²SCAN and r²SCAN). Each charge's start came from a search of many sites, shapes and spins in r²SCAN and HSE06, on an earlier build. HSE06 relaxed those starts. To find two states that a downhill path joins, one charge's structure is then given the other charge and relaxed. Each method relaxed both states at those spins, and followed each along the line through the minima, with closed shells kept unpolarised. Lower electronic states were searched for at both minima's structures, and not at the other points. The points take a looser SCF tolerance than the default, which moved a test's energy by under 0.2 meV. Where the carrier leaves its orbital on the defect, the difference of the two curves is extended as a straight line. Levels have Kumagai and Oba's correction (Phys. Rev. B 89, 195205), and count from that method's own band edges. The ions beyond the cell are added, as a second vibration that a point charge displaces, to the relaxation energies, Huang–Rhys factors, light, barriers and cross-sections. Cross-sections follow Alkauskas, Yan and Van de Walle (Phys. Rev. B 90, 075202), on each method's anharmonic curves. All take HSE06's electron–phonon coupling with the bands within 26 meV of the edge, uncorrected for the cell's charge, and a point charge's Sommerfeld factor at HSE06's harmonic mean mass. That analysis is by our own code. There is no spin–orbit coupling, dispersion term, vibrational entropy or narrowing of the gap by vibrations.", "lab_check": {"result": "This kind missed most of the marks that were set before it was compared with measurements. Only its levels passed. The figures are HSE06's, mostly for Si, Ge and GaN, and no gate oxide or silicon nitride was checked.", "levels": "Passed in HSE06 and DD-r²SCAN, and missed in the other two. 55 of 57 were found, and missed by 0.13 eV on average (10% of the gap), and by up to 0.67. DD-r²SCAN's missed by 0.13, HISS's by 0.18 and r²SCAN's by 0.28. Differences within a host missed by 0.14 eV, which is 90% of their mean size, though those over 0.2 eV had the right sign in 93% of pairs. The only three in oxides (Ga₂O₃ and ZnO) were all about 0.4 eV too shallow (34 to 71% of their depth). HSE06's gaps of GaN and AlN are 8% too narrow, and the other hybrids' 5 to 16% too wide. Oxides' gaps may be further off.", "relaxation_energies": "Missed. 20 were too large by 0.17 eV on average (53% of the measured mean), as an offset and not a factor, and the other hybrids' were larger still. In GaN about 0.07 eV of that comes from how the measured ones are defined. Changes within a host were good to 28%, and those over 0.1 eV had the right sign in 96% of pairs. Ten phonon energies were 37% too low, largely as they leave out the ions beyond the cell.", "light": "Missed. All 16 energies were too low, by 0.45 eV on average (17%; DD-r²SCAN's missed by 12% and HISS's by 11%) and by up to 1.3 in ZnO, though changes over 0.2 eV within a host all had the right sign. Ten widths in GaN were within 11% on average, but their order was unreliable.", "cross_sections": "Missed badly. 30 of 44 got a value. The 16 that release under three times their relaxation energy were off by a median factor of 10, and by up to 10⁵. The other 14 were off by a median factor of about 6,000, and by up to 10¹⁰ or more, nearly all too low, as were all 7 at attractive centres.", "barriers": "Missed. The cross-sections' own had a value for only 11, which missed by 0.02 eV on average, or as much as their size. Of the 16 classical barriers on the curves, 8 were under 0.1 eV, and the rest were 0.12 to 2.3 eV. So a high barrier or a small cross-section here doesn't show that the real capture is slow."}, "known_error": "A random sample, of 69 levels of 25 defects, was repeated in HSE06 in a cell about twice as large, at one k-point. In gaps over 2 eV the levels moved by 0.3% of the gap on average, the relaxation energies by 1.5% of their mean and the barriers by 5% of theirs. In narrower gaps those were 1.3%, 7% and 27%, the last mostly in a few cases. Cross-sections typically moved under twofold, but at worst by over 10⁵ (in Ge). By the later, fuller set of those repeats, about one in nine distances between the minima, and one in seven Huang–Rhys factors, moved by 10% or more. Searching 26 crossings in all coordinates changed their barriers by about 20% of their mean, and lowered 5 by over 0.1 eV. In a small cell, VASP's HSE06 repeated 172 sums of the two relaxation energies to 0.3% of their mean in the wider gaps, and to 0.5% in the narrower. In one more it ended in another electronic state, and was 55% higher. A barrier that rests on an extended curve is rough. Searching 61 defects again, with three times the random moves, found a lower state at 7 of their 183 stable charges (4%).", "definitions": "Q is the mass-weighted distance along the straight line from the higher charge's minimum (x = 0) to the lower's (x = 1). A charge's relaxation energy is its energy at the other's structure above its own minimum. Its phonon energy is from the cell's curvature along Q about that minimum, and its Huang–Rhys factor counts the phonons in its relaxation. A barrier on the curves is the least classical energy at which the two states meet, with the carrier at its band's edge. Tunnelling or a crossing off the line can make a real activation energy far lower, and a repulsive centre's field adds to it. Marcus's is (released − λ)²/4λ, for the mean relaxation energy λ, where the two are within twofold. A capture is inverted if it releases more than the final charge's relaxation energy. Light's energies are vertical ones, between the level and that band's edge. They're given where they lie in the gap and both charges keep the carrier on the defect, and don't show that it glows. A width is at half height, for a Gaussian. It takes one vibration along the line for all those in the cell, and so is narrower than they would give wherever soft and stiff ones both take part. A cross-section is for direct capture by many phonons alone, into one final structure, and is the coefficient over √(3kT/m), with the density-of-states mass. It leaves out capture through excited or hydrogen-like states, other vibrations, Auger capture and light, so a real one can be far larger. The carrier is taken to be in its band, though many oxides trap holes by themselves. A host's atom between the sites, with an empty site beside it, has sometimes just swung aside by about 1 Å, with its bonds whole. A small v is a vacancy.", "notes_with_values_in_HSE06_unless_they_name_another_method": ["Some of these results are doubtful; see the notes after them."], "band_gap_eV": {"HSE06": 3.14, "DD-r²SCAN": 3.5, "HISS": 3.68, "r²SCAN": 2.61}, "level_above_valence_band_eV": {"HSE06": 0.11, "DD-r²SCAN": 0.25, "HISS": 0.25, "r²SCAN": -0.16}, "distance_between_the_minima_u½Å": {"HSE06": 0.93, "DD-r²SCAN": 0.89, "HISS": 0.92, "r²SCAN": 0.84}, "longest_move_of_an_atom_Å": {"HSE06": 0.08, "DD-r²SCAN": 0.08, "HISS": 0.09, "r²SCAN": 0.07}, "part_of_each_relaxation_energy_from_ions_beyond_the_cell_eV": 0.09, "states": [{"charge": 2, "net_spin_μB": 1, "structure_in_HSE06": "One N lies 0.64 Å from a 4-fold site of C, with 1 C at 1.25 Å and 2 Si at 1.84 to 1.86 Å. Of the host's other atoms, these have drawn apart: Si–C from 1.90 to 2.61 Å and C–Si from 1.88 to 2.56 Å.", "relaxation_energy_eV": {"HSE06": 0.5, "DD-r²SCAN": 0.5, "HISS": 0.58, "r²SCAN": 0.37}, "phonon_energy_meV": {"HSE06": 63, "DD-r²SCAN": 65, "HISS": 69, "r²SCAN": 61}, "Huang_Rhys_factor": {"HSE06": 7.2, "DD-r²SCAN": 6.9, "HISS": 7.8, "r²SCAN": 5.3}}, {"charge": 1, "net_spin_μB": 0, "structure_in_HSE06": "One N lies 0.70 Å from a 4-fold site of C, with 1 C at 1.31 Å and 2 Si at 1.74 to 1.78 Å. Of the host's other atoms, these have drawn apart: Si–C from 1.90 to 2.56 Å and C–Si from 1.88 to 2.52 Å.", "relaxation_energy_eV": {"HSE06": 0.55, "DD-r²SCAN": 0.55, "HISS": 0.64, "r²SCAN": 0.46}, "phonon_energy_meV": {"HSE06": 69, "DD-r²SCAN": 72, "HISS": 76, "r²SCAN": 68}, "Huang_Rhys_factor": {"HSE06": 7.5, "DD-r²SCAN": 7.2, "HISS": 8.0, "r²SCAN": 6.2}}], "electron_capture": {"reaction": "N_i(+2) + e⁻ → N_i(+1)", "centre": "attractive", "energy_released_eV": {"HSE06": 3.03, "DD-r²SCAN": 3.25, "HISS": 3.43, "r²SCAN": 2.76}, "barrier_rests_on_an_extended_curve_in": "r²SCAN", "barrier_on_the_curves_eV": {"HSE06": "over 2.5", "DD-r²SCAN": "over 2.5", "HISS": "over 2.5", "r²SCAN": "over 2.5"}, "Marcus's_barrier_eV": {"HSE06": "over 2.5", "DD-r²SCAN": "over 2.5", "HISS": "over 2.5", "r²SCAN": "over 2.5"}, "emitted_light_eV": {"HSE06": 2.48, "DD-r²SCAN": 2.7, "HISS": 2.79, "r²SCAN": 2.3}, "its_width_at_0_K_eV": {"HSE06": 0.48, "DD-r²SCAN": 0.49, "HISS": 0.54, "r²SCAN": 0.45}, "doubts_on_the_cross_section": "In HSE06 the capture releases over three times its relaxation energy, where one vibration gives far too little, and other routes usually take over. An attractive centre often captures much faster through its hydrogen-like states.", "direct_multiphonon_cross_section_at_300_K_cm²": {"HSE06": "under 1e-24", "DD-r²SCAN": "under 1e-24", "HISS": "under 1e-24", "r²SCAN": "under 1e-24"}, "in_HSE06": {"coupling_eV_per_u½Å": 0.022, "coupling_taken_at": "N_i(+1)", "Sommerfeld_factor_at_300_K": 19.0}}, "hole_capture": {"reaction": "N_i(+1) + h⁺ → N_i(+2)", "centre": "repulsive", "energy_released_eV": {"HSE06": 0.11, "DD-r²SCAN": 0.25, "HISS": 0.25, "r²SCAN": -0.16}, "barrier_on_the_curves_eV": {"HSE06": 0.08, "DD-r²SCAN": 0.03, "HISS": 0.05}, "Marcus's_barrier_eV": {"HSE06": 0.08, "DD-r²SCAN": 0.04, "HISS": 0.05, "r²SCAN": 0.2}, "absorbed_light_that_frees_the_carrier_eV": {"HSE06": 0.66, "DD-r²SCAN": 0.8, "HISS": 0.89, "r²SCAN": 0.3}, "direct_multiphonon_cross_section_at_300_K_cm²": {"HSE06": 1.3e-18, "DD-r²SCAN": 7.5e-18, "HISS": 4.1e-18, "r²SCAN": 3.4e-21}, "its_range_among_the_hybrids_in_decades": 0.8, "in_HSE06": {"coupling_eV_per_u½Å": 0.054, "coupling_taken_at": "N_i(+2)", "Sommerfeld_factor_at_300_K": 0.0028, "coefficient_at_300_K_cm³_per_s": 1.2e-11, "cross_section_cm²": {"150 K": 1.7e-19, "450 K": 3.8e-18}, "its_activation_energy_near_300_K_eV": 0.07}}, "agreement_between_methods": {"the_level_lies": {"in the gap's lower half": "HSE06, DD-r²SCAN and HISS", "outside the gap": "r²SCAN"}, "the_lower_barrier_on_the_curves_is": {"the hole's": "HSE06, DD-r²SCAN, HISS and r²SCAN"}, "the_electron's_capture_is": {"inverted": "HSE06, DD-r²SCAN, HISS and r²SCAN"}, "the_hole's_capture_is": {"not inverted": "HSE06, DD-r²SCAN, HISS and r²SCAN"}, "range_of_λ_among_the_hybrids_as_percent_of_its_mean": 16}, "atoms_in_HSE06": {"orbital_that_takes_the_carrier": "By Löwdin's projections at x = 0.5 and one k-point, which can make like atoms differ, it has 42% on N1 (mostly p) and 15% on C1 (mostly p), and 5% on the half of the atoms that is furthest from the defect.", "bonds_and_near_distances_that_change_most_Å_from_+2_to_+1": ["Si1–N1 1.838 → 1.739", "Si2–N1 1.860 → 1.775", "C1–N1 1.254 → 1.313", "C1–Si3 1.890 → 1.836", "Si4–C1 1.890 → 1.837", "C2–Si2 1.861 → 1.894"], "columns": "atom | place at x = 0, in Å from the defect's middle | move to x = 1, in Å | moments at x = 0 and 1, in μB | Bader charges likewise", "nearest_atoms": ["N1 | 0.00 0.00 0.00 | -0.04 0.04 -0.04 | 0.39 0.00 | -1.75 -1.97", "C1 | 0.00 -1.00 0.76 | 0.00 -0.01 0.00 | 0.16 0.00 | -0.23 -0.60", "Si1 | 0.00 -0.41 -1.79 | -0.02 0.03 0.07 | 0.02 0.00 | 2.91 2.94", "Si2 | 0.01 1.55 1.03 | 0.02 -0.05 -0.06 | 0.02 0.00 | 2.91 2.93", "Si3 | 1.75 -1.58 1.17 | -0.05 0.03 0.01 | 0.06 0.00 | 2.87 2.88", "Si4 | -1.75 -1.59 1.16 | 0.05 -0.01 -0.03 | 0.06 0.00 | 2.87 2.88", "C2 | 0.00 1.24 2.87 | 0.01 -0.01 -0.03 | 0.00 0.00 | -2.84 -2.83"]}, "curves_in_HSE06": {"columns": "x | Q in u½Å | the cell's energy in eV above its own minimum, of N_i(+2) | of N_i(+1). Brackets mark a point that the curve leaves out, as one charge's electrons are changing their state there or before it, and a dash one that wasn't obtained.", "points": ["-2.49 | -2.32 | 2.601 | 4.963", "-1.84 | -1.71 | 1.402 | 3.390", "-1.20 | -1.12 | 0.602 | 2.117", "-0.58 | -0.54 | 0.141 | 1.128", "0.00 | 0.00 | 0.000 | 0.463", "0.25 | 0.23 | 0.026 | 0.264", "0.50 | 0.47 | 0.103 | 0.119", "0.75 | 0.70 | 0.230 | 0.030", "1.00 | 0.93 | 0.408 | 0.000", "1.54 | 1.43 | (0.844) | 0.147", "2.09 | 1.94 | – | 0.612", "2.63 | 2.44 | – | 1.413", "3.18 | 2.96 | – | 2.615"]}, "host_crystal": {"primitive_cell_Å": ["3.0779 0.0000 0.0000", "-1.5390 2.6655 0.0000", "0.0000 0.0000 10.0772"], "supercell_matrix": [[0, 4, 0], [2, -1, -1], [-5, -2, 0]], "nearest_image_Å": 12.3, "means_over_directions_in_r²SCAN": {"optical_permittivity": 6.64, "static_permittivity": 10.0, "mean_longitudinal_optical_phonon_meV": 121}, "masses_of_one_band_and_valley_in_HSE06": {"electron": {"density_of_states": 0.35, "harmonic_mean": 0.34}, "hole": {"density_of_states": 1.6, "harmonic_mean": 0.68}}}, "notes_on_the_results": {"notes_with_values_in_HSE06_unless_they_name_another_method": ["When the lowest N_i(+2) was given an electron, it relaxed to a state 0.16 eV above the lowest N_i(+1).", "In r²SCAN the level lies outside the gap, so one of the two charges would give up its carrier to a band."]}, "run_times": ["HSE06 relaxation and search for lower electronic states in our DFT code, 4 runs (161 atoms): 28 to 39 s each on one H200.", "HSE06 in our DFT code: both charges' relaxations, the points of both curves, and the searches for lower electronic states (161 atoms): 272 s on one H200.", "HSE06 relaxation of the perfect supercell, and band edges in the primitive cell, in our DFT code (160 atoms): 14 s on one H200.", "HSE06 electron–phonon couplings with the band edges in our DFT code (161 atoms): 137 s on one H200.", "DD-r²SCAN in our DFT code: both charges' relaxations, the points of both curves, and the searches for lower electronic states (161 atoms): 296 s on one H200.", "DD-r²SCAN relaxation of the perfect supercell, and band edges in the primitive cell, in our DFT code (160 atoms): 15 s on one H200.", "HISS in our DFT code: both charges' relaxations, the points of both curves, and the searches for lower electronic states (161 atoms): 332 s on one H200.", "HISS relaxation of the perfect supercell, and band edges in the primitive cell, in our DFT code (160 atoms): 38 s on one H200.", "r²SCAN in our DFT code: both charges' relaxations, the points of both curves, and the searches for lower electronic states (161 atoms): 2,530 s on 32 vCPUs (Intel Xeon).", "r²SCAN relaxation of the perfect supercell, and band edges in the primitive cell, in our DFT code (160 atoms): 17 s on 32 vCPUs (AMD EPYC)."]}